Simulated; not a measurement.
{"formula": "YOF", "space_group": "Pnma", "property": "elastic stiffness", "method": {"name": "r²SCAN, from the stresses under strains of about 1% with the atoms relaxed, at 0 K", "program": "dft", "known_error": "In our tests of r²SCAN on semiconductors and insulators without moments, the bulk modulus was typically 6% from the measured one (167 crystals), and the shear modulus 4%, mostly too high (57)."}, "notes": ["The constants are the independent ones, in Voigt's notation, with x along a and y in the plane of a and b.", "The first three moduli are a polycrystal's, as Hill's means of Reuss's and Voigt's bounds, and they give the sound speeds and the Debye temperature. The hydrostatic bulk modulus is a single crystal's, in the limit of zero pressure. The minimum conductivity is Cahill's estimate of what vibrations alone would carry in the same solid fully disordered, at high temperature, and isn't the crystal's.", "An elastically stable crystal can still have unstable vibrations.", "The remaining notes are on the crystal's structure and ground state.", "The gap in r²SCAN is typically 20 to 30% too narrow, by our tests."], "structure": {"cell": {"a": 10.961, "b": 3.697, "c": 4.064}, "sites": [["Y", "4c", 0.1014, 0.25, 0.2467], ["O", "4c", 0.0165, 0.25, 0.7449], ["F", "4c", 0.2736, 0.25, 0.5884]], "relaxed_in": "r²SCAN", "starting_structure": "a calculated one from the Alexandria database"}, "values": {"bulk_modulus_GPa": 129, "shear_modulus_GPa": 60.8, "young_modulus_GPa": 158, "poisson_ratio": 0.3, "elastically_stable": true, "elastic_constants_GPa": {"C11": 222, "C12": 76.4, "C13": 86.6, "C22": 216, "C23": 109, "C33": 183, "C44": 100, "C55": 54.0, "C66": 48.0}, "density_g_per_cm3": 5.0, "hydrostatic_bulk_modulus_GPa": 129, "bulk_modulus_bounds_GPa": [129, 129], "shear_modulus_bounds_GPa": [58.0, 63.7], "universal_anisotropy_index": 0.49, "bulk_over_shear_modulus": 2.12, "young_moduli_along_x_y_z_GPa": [177, 147, 116], "linear_compressibilities_along_x_y_z_per_TPa": [2.6, 2.25, 2.9], "longitudinal_sound_speed_km_per_s": 6.49, "transverse_sound_speed_km_per_s": 3.49, "mean_sound_speed_km_per_s": 3.89, "debye_temperature_K": 484, "minimum_lattice_thermal_conductivity_W_per_m_K": 1.3}, "measured": ["Measured on YOF (rhombohedral, R-3m): density 5.23 g/cm³ (powder, X-ray density, X-ray diffraction).", "Measured on YOF (phase not stated): density 5.18 g/cm³."], "ground_state": {"method": "r²SCAN", "program": "dft", "energy_above_hull_meV_per_atom": 19, "magnetic_order": "none"}, "notes_on_the_results": {"notes": ["The remaining notes are on the crystal's structure and ground state.", "The crystal lies 19 meV per atom above another structure of this formula, a measured one (COD 2106385) in space group R-3m."]}, "run_times": {"this_property": ["r²SCAN relaxation in a fixed cell for the elastic constants, 6 runs (12 atoms, 120 k-points): from 7 s (4 steps) to 15 s (5 steps) on 16 vCPUs, summing to 61 s.", "r²SCAN relaxation in a fixed cell for the elastic constants (12 atoms, 120 k-points, 3 steps): 10 s on 4 vCPUs (AMD EPYC).", "Together these used 17 vCPU-minutes."]}}